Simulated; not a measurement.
{"formula": "Ba4PdPtCl2", "space_group": "P2/m", "property": "relaxed structure and formation energy", "method": {"name": "r²SCAN+rVV10", "program": "our DFT code"}, "notes": ["A learned potential took the relaxation's first steps, and DFT finished it. No distortion of lower symmetry was looked for, except any that an order of spins or orbitals brings, so the crystal may be unstable against one.", "The values with spin–orbit coupling rest on a further run, with no atom moved. All the others leave it out. In our tests on six compounds, our DFT code and VASP differed by 0.01 eV per atom on average in the coupling's effect on the formation energy.", "The hull is built from a list of measured and predicted phases of these elements, in the same method. Most of those were relaxed by a learned potential and then loosely by DFT, which in a few left the potential's cell as it was.", "In our tests the cohesive energies of 22 transition metals missed by 0.4 eV per atom on average, and a compound carries its elements' errors in proportion.", "The states at the Fermi level are averaged over about 0.1 eV.", "A label such as Ba1 counts that element's sites, in the structure's order.", "The formation energy is relative to bcc Ba, fcc Pd (ferromagnetic in r²SCAN+rVV10, unlike the real metal; the moments lower that metal by about 10 meV per Pd atom), fcc Pt and Cl₂ molecules.", "Our list of phases has no other structure of this formula, so none was compared."], "values": {"formation_energy_eV_per_atom": -1.5, "energy_above_hull_meV_per_atom": 28, "cohesive_energy_eV_per_atom": 4.26, "band_gap_eV": 0.0, "states_at_fermi_level_per_eV_per_atom": 0.62, "unenhanced_sommerfeld_coefficient_mJ_per_K2_per_mol_of_atoms": 1.47, "density_g_per_cm3": 5.66, "volume_Å3_per_atom": 33.81, "magnetic_order": "none", "formation_energy_with_spin_orbit_eV_per_atom": -1.481, "band_gap_with_spin_orbit_eV": 0.0, "states_at_fermi_level_with_spin_orbit_per_eV_per_atom": 0.64, "dimensions_of_bonding": 3, "is_polar": false, "nearest_neighbours_Å": {"Ba–Pt": 3.11, "Ba–Pd": 3.14, "Ba–Cl": 3.34}, "neighbours": {"Ba1": "2 Pt at 3.12 Å, 1 Pd at 3.14 Å and 3 Cl (1 at 3.34 and 2 at 3.37 Å)", "Ba2": "1 Pt at 3.11 Å, 2 Pd at 3.14 Å and 3 Cl (2 at 3.35 and 1 at 3.37 Å)", "Pd": "6 Ba at 3.14 Å [octahedron]", "Pt": "6 Ba (2 at 3.11 and 4 at 3.12 Å) [octahedron]", "Cl1": "6 Ba at 3.37 Å [ClBa₆ octahedron, angles 83 to 97°]", "Cl2": "6 Ba (2 at 3.34 and 4 at 3.35 Å) [ClBa₆ octahedron, angles 82 to 98°]"}, "lowest_mixture_of_other_formulas": [{"formula": "BaCl2", "space_group": "Pnma", "share_of_atoms": 0.375, "formation_energy_eV_per_atom": -3.03, "structure_is_from": "the Materials Project"}, {"formula": "Ba2Pt", "space_group": "R-3m", "share_of_atoms": 0.375, "formation_energy_eV_per_atom": -0.668, "structure_is_from": "Alexandria"}, {"formula": "BaPd", "space_group": "P6_3/mmc", "share_of_atoms": 0.25, "formation_energy_eV_per_atom": -0.565, "structure_is_from": "the Materials Project"}], "energy_above_that_mixture_meV_per_atom": 28}, "structure": {"cell": {"a": 7.709, "b": 4.446, "c": 8.294, "beta": 107.93}, "sites": [["Ba", "2m", 0.2611, 0, 0.7745], ["Ba", "2n", 0.2447, 0.5, 0.2258], ["Pd", "1a", 0, 0, 0], ["Pt", "1e", 0.5, 0.5, 0], ["Cl", "1f", 0, 0.5, 0.5], ["Cl", "1g", 0.5, 0, 0.5]], "relaxed_in": "r²SCAN+rVV10", "before_relaxation": {"source": "a calculated one from the Alexandria database", "space_group": "P2/m", "cell": {"a": 7.869, "b": 4.534, "c": 8.483, "beta": 107.87}, "sites": [["Ba", "2m", 0.2617, 0, 0.7773], ["Ba", "2n", 0.2444, 0.5, 0.2238], ["Pd", "1a", 0, 0, 0], ["Pt", "1e", 0.5, 0.5, 0], ["Cl", "1f", 0, 0.5, 0.5], ["Cl", "1g", 0.5, 0, 0.5]]}}, "notes_on_the_results": {"notes": ["Through its 3 Cl, each Ba shares edges with 3 Ba, and corners with 9 Ba (Ba–Cl–Ba 82 to 180°). That count leaves out Pd and Pt.", "No lower state came from starting with parallel or opposed spins."], "on_the_method": {"known_error": "On compounds with a large volume per atom in our tests, it missed measured formation enthalpies by 0.06 eV per atom and volumes by 1.7% on average. Its competing phases and elements may have used any of our builds. Put on one zero, their energies agreed within 0.13 meV per atom in nine of ten, but about one magnetic run in fifty ended in another state."}}, "run_times": {"relaxation_and_ground_state": ["The learned potential PET-MAD, first guess at the structure, which DFT may not use (8 atoms): 14 s on 4 vCPUs (Intel Xeon).", "Our DFT code, r²SCAN+rVV10 single point, 3 runs (8 atoms): from 14 s (120 k-points, light settings) to 22 s (32 k-points, spin-polarised) on 4 vCPUs (Intel Xeon), summing to 52 s.", "Our DFT code, r²SCAN+rVV10 single point, 8 runs: from 9 s (8 atoms, 120 k-points, spin-polarised, light settings) to 98 s (16 atoms, 64 k-points, spin-polarised, light settings) on 16 vCPUs (Intel Xeon), summing to 3.2 min.", "Our DFT code, r²SCAN+rVV10 relaxation (8 atoms, 140 k-points, 4 steps): 12 s on 16 vCPUs (Intel Xeon).", "Our DFT code, r²SCAN+rVV10 single point with band energies (8 atoms, 168 k-points, bands at 252 k-points): 16 s on 16 vCPUs (Intel Xeon).", "Our DFT code, r²SCAN+rVV10 single point with density of states (8 atoms, 72 k-points, 576-point k-mesh for the density of states): 11 s on 16 vCPUs (Intel Xeon).", "Our DFT code, r²SCAN+rVV10+SOC single point with density of states (8 atoms, 72 k-points, 576-point k-mesh for the density of states): 56 s on 16 vCPUs (Intel Xeon).", "Together these used 82 vCPU-minutes."]}}